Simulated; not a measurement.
{"formula": "Ba3LaYS6", "space_group": "R-3c", "property": "lattice thermal conductivity", "of": {"temperature_K": 600}, "method": {"name": "the phonons' Boltzmann equation with three-phonon, four-phonon and isotope scattering, and wave-like tunnelling between branches, on forces from r²SCAN+rVV10", "program": "The DFT code, phono3py 4.13 and FourPhonon 1.3, with our own scripts for the force constants", "known_error": "In our test of r²SCAN near 300 K on 7 crystals with such strongly damped phonons, it was typically a factor of 1.4 from the measured value, and mostly too low."}, "notes": ["La and Y are ordered here on sites with like surroundings, over which a real sample may mix them at random. The conductivity is the ordered model's. Scattering by disorder is left out, so the disordered alloy's may be several times lower, above all where it mixes unlike masses.", "The conductivity is a mean over directions, for the perfect lattice as it is at 0 K, whether or not that survives to this temperature.", "The force constants were fitted to the forces in 64 randomly displaced supercells, with Born charges found by perturbation theory with r²SCAN.", "The strongest bonds set the cubic forces' share, which says little of a loosely held atom.", "The carriers' medians are weighted by the heat that each mode carries, and that of the free path needn't be the product of the other two. These medians follow whichever modes still carry the heat, so more scattering can raise them.", "Branches are counted from the lowest at each wavevector.", "The phonons' mesh has 375 wavevectors, and a listed mode's share of the heat is that of all its equivalent wavevectors together. The modes nearest Γ also stand for the longer waves that the mesh misses, so their shares, and those of the lowest frequencies, depend on the mesh.", "Tunnelling between branches is in the conductivity, and is left out of the shares of the heat and of the medians.", "Wavevectors q are in the reciprocal axes of the conventional cell.", "The remaining notes are on the crystal's structure and ground state.", "The gap in r²SCAN+rVV10 is typically 20 to 30% too narrow, by our tests."], "caution": "Some of these results are doubtful; see the notes after them.", "structure": {"cell": {"a": 12.216, "c": 14.467}, "sites": [["Ba", "18e", 0.3756, 0, 0.25], ["La", "6a", 0, 0, 0.25], ["Y", "6b", 0, 0, 0], ["S", "36f", 0.0242, 0.1864, 0.3855]], "relaxed_in": "r²SCAN+rVV10", "starting_structure": "a guess, made by putting other elements into another crystal's structure, and relaxing or resizing it with learned potentials"}, "values": {"conductivity_W_per_m_K": 0.95, "conductivity_by_axis_W_per_m_K": {"a": 0.79, "b": 0.79, "c": 1.3}, "isotopically_pure_conductivity_W_per_m_K": 0.95, "conductivity_in_100_nm_grains_W_per_m_K": 0.81, "conductivity_by_axis_within_one_100_nm_grain_W_per_m_K": {"a": 0.68, "b": 0.68, "c": 1.1}, "frequency_below_which_heat_is_carried_in_100_nm_grains_cm-1": {"50%": 44, "90%": 158}, "percent_of_heat_by_the_lowest_three_branches_in_100_nm_grains": 66, "lattice_thermal_diffusivity_mm2_per_s": 0.66, "isochoric_heat_capacity_MJ_per_m3_K": 1.44, "heat_carriers": {"median_free_path_nm": 13, "median_speed_km_per_s": 2.4, "median_lifetime_ps": 5.0, "percent_of_heat_capacity_that_carries_half_the_heat": 0.61}, "frequency_below_which_heat_is_carried_cm-1": {"50%": 37, "90%": 135}, "percent_of_heat_by_frequency_cm-1": {"0 to 20": 11, "20 to 40": 43, "40 to 60": 20, "60 to 80": 6, "80 to 100": 4, "100 to 120": 4, "120 to 140": 2, "140 to 160": 2, "160 to 180": 2, "180 to 200": 1, "over 200": 4}, "percent_of_heat_by_branch": {"1": 21, "2": 25, "3": 27, "4": 2, "5": 2, "6": 1, "7 to 66": 22}, "modes_that_carry_the_most_heat": [{"branch": 3, "at": "q = (1/5, 0, 0)", "equivalent_wavevectors": 6, "frequency_cm-1": 27, "speed_km_per_s": 4.2, "lifetime_ps": 13, "percent_of_heat": 6.7}, {"branch": 3, "at": "q = (0, 0, 1/5)", "equivalent_wavevectors": 2, "frequency_cm-1": 23, "speed_km_per_s": 4.9, "lifetime_ps": 28, "percent_of_heat": 4.8}, {"branch": 1, "at": "q = (1/5, 0, 0)", "equivalent_wavevectors": 6, "frequency_cm-1": 15, "speed_km_per_s": 2.4, "lifetime_ps": 19, "percent_of_heat": 3.2}, {"branch": 3, "at": "q = (1/5, 0, 1/5)", "equivalent_wavevectors": 6, "frequency_cm-1": 35, "speed_km_per_s": 4.2, "lifetime_ps": 7.4, "percent_of_heat": 3.2}, {"branch": 2, "at": "q = (1/5, 0, 1/5)", "equivalent_wavevectors": 6, "frequency_cm-1": 21, "speed_km_per_s": 2.6, "lifetime_ps": 19, "percent_of_heat": 3.1}, {"branch": 2, "at": "q = (0, 1/5, 1/5)", "equivalent_wavevectors": 6, "frequency_cm-1": 21, "speed_km_per_s": 2.6, "lifetime_ps": 19, "percent_of_heat": 3.1}, {"branch": 2, "at": "q = (1/5, 0, 0)", "equivalent_wavevectors": 6, "frequency_cm-1": 17, "speed_km_per_s": 2.6, "lifetime_ps": 15, "percent_of_heat": 3.0}, {"branch": 3, "at": "q = (0, 1/5, 1/5)", "equivalent_wavevectors": 6, "frequency_cm-1": 34, "speed_km_per_s": 4.2, "lifetime_ps": 7.2, "percent_of_heat": 3.0}], "heat_capacity_weighted_anharmonic_linewidth_percent_of_frequency": 5.0, "cubic_forces_at_classical_thermal_displacements_percent_of_harmonic": 23, "four_phonon_percent_of_heat_carrying_phonons_scattering": 9, "tunnelling_percent_of_conductivity": 26}, "ground_state": {"method": "r²SCAN+rVV10", "program": "dft", "energy_above_hull_meV_per_atom": 0, "magnetic_order": "none"}, "notes_on_the_results": {"notes": ["The conductivity would be 9% higher without four-phonon scattering, and unchanged in the relaxation-time approximation.", "Our own correction for the longest sound waves, which phono3py's mesh samples poorly, gives 11% of the conductivity.", "The grains' walls are taken to scatter every phonon. The conductivity in grains includes 0.25 W/(m K) of tunnelling, which was calculated again with the walls' scattering added to the modes' widths. The values by axis within one grain include tunnelling.", "Tunnelling isn't calculated again for the mean values without four-phonon scattering and with one isotope of each element, but is held at 0.24 W/(m K).", "By the fitted force constants, the lowest optical mode at Γ is 61 cm⁻¹, with 52% of its kinetic energy on La, 32% on Ba and 16% on S; and the lowest mode of the waves that double the cell, at q = (1/2, 0, 1/2), is 43 cm⁻¹, moving the atoms mostly perpendicular to c, with 50% of its kinetic energy on Ba, 23% on La and 20% on S. A mode can be low because its atoms are heavy, so these shares needn't show which atom is held most loosely.", "At 600 K its phonons are strongly damped. Heat then also shifts their frequencies, which is left out, and can change the value by a third or more.", "A separate calculation of its harmonic spectrum, by frozen waves, found no imaginary mode at its own wavevectors."]}, "run_times": {"this_property": ["Drawing of randomly displaced supercells: 1 s on 4 vCPUs (AMD EPYC).", "r²SCAN+rVV10 single point, 68 runs: from 9 s (66 atoms, 4 k-points) to 54 s (110 atoms, 2×2×2 k-mesh) on 16 vCPUs (AMD EPYC), summing to 27 min.", "r²SCAN DFPT permittivity and Born charges with their ground state (22 atoms, 32 k-points, further k-points of its own for the field's response): 23 s on 16 vCPUs (AMD EPYC).", "phono3py and FourPhonon, phonon Boltzmann transport with three-phonon scattering and randomly sampled four-phonon processes, after a fit of force constants to given forces (22 atoms, 375 three-phonon q-points): 5.2 min on 16 vCPUs (Intel Xeon).", "Together these used 8.7 vCPU-hours."]}}